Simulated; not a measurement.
{"formula": "Mg2CdZn2Te5", "space_group": "I-4m2", "property": "point defect", "of": {"defect": "Al on Zn's site"}, "method": {"name": "HSE06 supercell at one k-point, with the atoms held where r²SCAN+rVV10 left them after a search in PBEsol, and corrected for its size", "program": "VASP 6.6.1, with our DFT code for the band gap and the permittivities, and pydefect 0.10.1 for the correction", "known_error": "Twenty donors' levels were 0.13 eV from measured ones on average, but the eight deeper than 0.1 eV were 0.3 off and the worst 1.2."}, "notes": ["Charges from +1 to −1 were calculated, in a supercell of 50 atoms whose images lie 9.9 Å apart. There, at one mean-value k-point, away from Γ, VASP relaxed ten defect structures with PBEsol, and then, with r²SCAN+rVV10, the best at each charge that the defect held. A relaxation stops, often at its first step in the second functional, once it is predicted to gain under 4 meV more in the first or 8 meV in the second, and that gain is counted. One that runs out of steps may have up to 50 meV left. The size correction (after Kumagai and Oba) uses a static permittivity of 8.8 to 9.2 by axis.", "Only the nearest neighbours are listed, so longer bonds may be left out.", "The remaining notes are on the crystal's structure and ground state.", "The gap in r²SCAN+rVV10 is typically 20 to 30% too narrow, by our tests.", "With spin–orbit coupling a gap in r²SCAN+rVV10 is usually too narrow, so it needn't be nearer the real one than the gap without."], "caution": "Some of these results are doubtful; see the notes after them.", "values": {"host_band_gap_eV": 2.33, "stable_charges": [1, -1], "further_charges_may_be_stable": true, "transition_levels": [{"charges": "+1/-1", "above_valence_band_eV": 2.28, "below_conduction_band_eV": 0.04}]}, "structure": {"cell": {"a": 4.446, "c": 31.845}, "sites": [["Mg", "4e", 0, 0, 0.1979], ["Cd", "2a", 0, 0, 0], ["Zn", "4e", 0, 0, 0.4005], ["Te", "2c", 0, 0.5, 0.25], ["Te", "4f", 0, 0.5, 0.0538], ["Te", "4f", 0, 0.5, 0.6456]], "relaxed_in": "r²SCAN+rVV10", "starting_structure": "a calculated one, made by putting other elements into a structure from the Materials Project or the Crystallography Open Database and relaxing it with the learned potential PET-OMat"}, "ground_state": {"method": "r²SCAN+rVV10", "program": "our DFT code", "energy_above_hull_meV_per_atom": 15, "magnetic_order": "none"}, "notes_on_the_results": {"notes": ["VASP then ran HSE06 on three of the defect's structures and on the perfect cell, with the atoms held. Those are the states that were stable in r²SCAN or might become so, and the hybrid hasn't tested any other charge. The valence-band top is the perfect cell's highest level, moved by r²SCAN's step from its k-point to the true top, and the gap of 2.3 eV is HSE06's by our DFT code. These values leave out spin–orbit coupling, which narrows the ground state's gap by 0.26 eV.", "As the Fermi level rises through the gap, the defect's charge goes from +1 to −1. (+1/−1) lies 2.28 eV above the valence-band top and 0.04 eV below the conduction-band bottom. It takes more than one electron at once, but there the charge 0 lies 0.01 eV higher by a hydrogen-like estimate, so near that a negative U isn't shown.", "Counting from the valence-band top, the study from r²SCAN+rVV10's energies, in the same gap, has (+1/−1) at 2.22 eV.", "At a charge of +1, it has 4 Te at 2.66 Å, where Zn had 4 Te at 2.66 Å. At a charge of −1, it has 3 Te at 2.74 to 2.83 Å, 2 Mg at 2.95 to 2.98 Å and 1 Zn at 3.31 Å, where Zn had 4 Te at 2.66 Å, and lies 1.9 Å off the site.", "The level (+1/−1) lies so near the conduction-band bottom that the charge −1 may not be stable."]}, "run_times": {"this_property": ["Our DFT code, r²SCAN single point, 2 runs (10 atoms): 8 s (25 k-points) and 16 s (144 k-points) on 4 vCPUs (AMD EPYC).", "Our DFT code, r²SCAN single point with band energies, 5 runs (10 atoms): from 8 s (25 k-points, bands at 6 k-points) to 22 s (25 k-points, bands at 49 k-points) on 4 vCPUs (AMD EPYC), summing to 61 s.", "Our DFT code, HSE06 single point with band energies (10 atoms, 25 k-points, bands at 1 k-point): 42 s on 16 vCPUs (AMD EPYC).", "Our DFT code, r²SCAN DFPT Γ-point phonons, permittivity and Born charges with their ground state (10 atoms, 49 k-points, 200-point k-mesh for the density and further k-points of its own for the field's response): 72 s on 16 vCPUs (AMD EPYC).", "pydefect, finite-size charge corrections, 16 runs: 2 to 4 s each on 4 vCPUs (AMD EPYC), summing to 41 s.", "Its runs, timed or not, include those on the perfect crystal, and the semilocal search for the defect's structures."]}}